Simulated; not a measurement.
{"formula": "Sr2SnSe3F2", "space_group": "Pnma", "property": "Bader charges", "method": {"name": "r²SCAN, with Bader's analysis of the density", "program": "our DFT code", "known_error": "In our tests on over 100 crystals, our DFT code's and VASP's mean charges of an element differed by 0.01 e in the median, and by about 0.3 e at most, in perchlorates, where our DFT code's match a calculation with all the electrons."}, "notes": ["Sites are numbered by element in the order of the structure's list, and are given only where an element's atoms differ by 0.05 e or more.", "A Bader charge is not an oxidation state: in a salt it's usually smaller, and in an alloy it also counts how the atoms share the space.", "Our own script averages the atoms' charges, and gives any maximum of the density on a bond between two like atoms of a non-metal or metalloid to those atoms.", "The values leave out spin–orbit coupling.", "The remaining notes are on the crystal's structure and ground state.", "The gap in r²SCAN is typically 20 to 30% too narrow, by our tests.", "With spin–orbit coupling a gap in r²SCAN is usually too narrow, so it needn't be nearer the real one than the gap without."], "caution": "The crystal's structure or ground state is in some doubt; see the notes after the results.", "values": {"mean_charges_e": {"Sr": 1.65, "Sn": 1.3, "Se": -0.95, "F": -0.87}, "charges_of_unlike_sites_e": {"Se1": -0.84, "Se2": -1.0}, "mean_basin_volumes_Å3": {"Sr": 17.9, "Sn": 18.9, "Se": 33.5, "F": 14.4}}, "structure": {"cell": {"a": 6.154, "b": 19.469, "c": 6.141}, "sites": [["Sr", "8d", 0.2458, 0.0688, 0.0042], ["Sn", "4c", 0.3517, 0.25, 0.4205], ["Se", "4c", 0.263, 0.25, 0.009], ["Se", "8d", 0.2418, 0.1301, 0.5122], ["F", "8d", 0.0013, 0.0007, 0.7465]], "relaxed_in": "r²SCAN", "starting_structure": "a measured one from the Crystallography Open Database"}, "ground_state": {"method": "r²SCAN", "program": "our DFT code", "energy_above_hull_meV_per_atom": 0, "magnetic_order": "none"}, "notes_on_the_results": {"notes": ["The remaining notes are on the crystal's structure and ground state.", "The ground state's band edges weren't searched for again with spin–orbit coupling, so its gap with that may be too wide."]}, "run_times": {"this_property": ["Our DFT code, r²SCAN single point with Bader charges (32 atoms, 50 k-points): 29 s on 16 vCPUs (AMD EPYC)."]}}